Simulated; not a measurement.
{"formula": "CaY2O4", "space_group": "Pnma", "property": "electric field gradients and quadrupole couplings", "method": {"name": "r²SCAN", "program": "dft", "known_error": "In our tests on 74 crystals, 83 quadrupole couplings of various elements lay typically 10% from the measured ones, and within 25% four times in five, though small ones can be far off."}, "notes": ["The gradients are for atoms at rest. Vzz is the tensor's principal value of largest size. A coupling is the size of eQVzz/h, for the isotope's tabulated quadrupole moment Q (Stone, IAEA, INDC(NDS)-0833, 2021). A site's number counts its element's sites in the structure's order.", "The remaining notes are on the crystal's structure and ground state.", "The gap in r²SCAN is typically 20 to 30% too narrow, by our tests."], "caution": "Some of these results are doubtful; see the notes after them.", "structure": {"cell": {"a": 9.773, "b": 3.37, "c": 11.717}, "sites": [["Ca", "4c", 0.2466, 0.25, 0.1467], ["Y", "4c", 0.0862, 0.25, 0.3885], ["Y", "4c", 0.0718, 0.25, 0.8862], ["O", "4c", 0.0739, 0.25, 0.5831], ["O", "4c", 0.281, 0.25, 0.8128], ["O", "4c", 0.3623, 0.25, 0.5166], ["O", "4c", 0.5055, 0.25, 0.2888]], "relaxed_in": "r²SCAN", "starting_structure": "a calculated one from the Materials Project"}, "values": {"sites": {"Ca": {"Vzz_1e21_V_per_m2": 1.67, "asymmetry": 0.06, "isotope": "43Ca", "quadrupole_coupling_size_MHz": 1.64, "highest_NQR_line_MHz": 0.352}, "Y1": {"Vzz_1e21_V_per_m2": -8.47, "asymmetry": 0.93}, "Y2": {"Vzz_1e21_V_per_m2": 5.11, "asymmetry": 0.81}, "O1": {"Vzz_1e21_V_per_m2": -2.08, "asymmetry": 0.72, "Vzz_axis": "at 15° to its shortest bond (to Y)", "isotope": "17O", "quadrupole_coupling_size_MHz": 1.29, "highest_NQR_line_MHz": 0.356}, "O2": {"Vzz_1e21_V_per_m2": -2.9, "asymmetry": 0.32, "Vzz_axis": "towards a neighbouring Y", "isotope": "17O", "quadrupole_coupling_size_MHz": 1.8, "highest_NQR_line_MHz": 0.529}, "O3": {"Vzz_1e21_V_per_m2": -0.64, "asymmetry": 0.94, "Vzz_axis": "at 88° to its shortest bond (to Y)", "isotope": "17O", "quadrupole_coupling_size_MHz": 0.397, "highest_NQR_line_MHz": 0.106}, "O4": {"Vzz_1e21_V_per_m2": 2.96, "asymmetry": 0.68, "Vzz_axis": "at 89° to its shortest bond (to Y)", "isotope": "17O", "quadrupole_coupling_size_MHz": 1.83, "highest_NQR_line_MHz": 0.51}}}, "ground_state": {"method": "r²SCAN", "program": "dft", "energy_above_hull_meV_per_atom": 60, "magnetic_order": "none"}, "notes_on_the_results": {"notes": ["By Löwdin's projections, O1's p orbital along the axis of Vzz holds 1.70 electrons, and the two across it 1.67 each on average; O2's p orbital along the axis of Vzz holds 1.70 electrons, and the two across it 1.67 each on average; O4's p orbital along the axis of Vzz holds 1.65 electrons, and the two across it 1.68 each on average. These counts move charge from anions to cations, so they compare only between sites with like neighbours, and to about 0.03 electron. In our tests an imbalance of under 0.2 electron followed the gradient poorly.", "Where the asymmetry is near 1, Vzz's sign and axis say little."]}, "run_times": {"this_property": ["r²SCAN single point with electric field gradients (28 atoms, 108 k-points): 9 s on 16 vCPUs (AMD EPYC).", "r²SCAN single point (28 atoms, 108 k-points): 16 s on 16 vCPUs (AMD EPYC).", "Together these used 6.7 vCPU-minutes."]}}